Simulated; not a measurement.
{"formula": "LaAu2Zn", "space_group": "Cmcm", "property": "optical response and colour of a metal", "method": {"name": "r²SCAN", "program": "dft", "known_error": "In our tests on 21 metals, its reflectance near 633 nm missed the measured one by 4 percentage points in the median, but by 19 to 28 in copper, TiN and AuAl₂, and in an earlier test by 38 in VN."}, "notes": ["The spectrum is that of independent particles, without local fields or spin–orbit coupling. The free electrons' damping isn't calculated, but taken as 0.1 eV. The transitions between bands are smeared by 0.1 eV, and their lifetimes, which would smooth peaks and dips, are left out.", "A reflectance is a flat surface's at normal incidence, and the colour is that of its mirror reflection in daylight. They and ε are means over polarisations. The film is free-standing and has that mean ε, and the sunlight is AM1.5G. The sphere is far smaller than the wavelength, and a value for a range is a mean over photon energy.", "r²SCAN puts the filled d bands of Au too high, so any transitions from them begin too low, in a true metal by some tenths of an eV. r²SCAN misplaces the f levels of La, so the transitions from or to them are unreliable.", "The lowest plasmon is taken as the first energy at which ε₁ rises through zero with an ε₂ under 2, or under 5 if that zero is sharp. The strongest peak of energy loss can lie far higher. Over 8 eV ε₁ often grazes zero, so the plasmon can be many eV wide, and another zero could have counted. Its energy hasn't been tested against measurement."], "caution": "The crystal's structure or ground state is in some doubt; see the notes after the results.", "values": {"unscreened_plasma_energy_of_free_electrons_eV": 4.29, "least_unscreened_plasma_energy_over_polarisations_eV": 4.02, "polarisation_of_plasmon_and_onset": "along a", "lowest_plasmon_eV": 10.04, "interband_onset_eV": null, "reflectance_percent": {"450 nm": 51, "550 nm": 62, "633 nm": 64, "650 nm": 65}, "permittivity_at_633_nm": {"ε1": -9.1, "ε2": 13}, "interband_ε2": {"0.5 eV": 93, "0.75 eV": 61, "1 eV": 45, "1.25 eV": 27, "1.5 eV": 17, "2 eV": 12, "3 eV": 5.9, "5 eV": 7.1}, "plasmonic_quality_−ε1/ε2_at_633_nm": 0.72, "colour_CIELAB": {"L*": 83, "a*": -2, "b*": 10, "C*": 10}, "sunlight_absorbed_by_an_opaque_piece_percent": 33, "daylight_through_a_10_nm_film_percent": 36, "width_of_hyperbolic_range_eV": 0.0, "absorption_of_a_small_sphere_in_water_um2_per_um3": {"400 to 700 nm": 30, "700 to 1350 nm": 4.5}, "mean_interband_ε2_from_800_to_2500_nm": 45}, "structure": {"cell": {"a": 4.009, "b": 19.015, "c": 4.648}, "sites": [["La", "4c", 0, 0.101, 0.25], ["Au", "4c", 0, 0.4594, 0.25], ["Au", "4c", 0, 0.7376, 0.25], ["Zn", "4c", 0, 0.3253, 0.25]], "relaxed_in": "r²SCAN", "starting_structure": "a calculated one from the Alexandria database"}, "ground_state": {"method": "r²SCAN", "program": "dft", "energy_above_hull_meV_per_atom": 37, "magnetic_order": "none"}, "notes_on_the_results": {"notes": ["The free electrons' plasma energy is 4.29 eV (4.5 along a, 4.0 along b and 4.3 along c). The plasmon is given for light polarised along a, where the crystal conducts best. That polarisation's ε₁ first rises through zero at 3.70 eV, but with an ε₂ of 4.7 that is too damped to count as a plasmon. With such a loss a zero counts only if its width is under a fifth of its energy, and this one's width is 1.30 eV. The lowest zero that is sharp, or has little loss, is the plasmon at 10.04 eV.", "Up to 8 eV, the mean ε₂ of the transitions between bands has a local peak of 8.1 at 4.5 eV. For light polarised along a, the ε₂ of the transitions between bands is already over 1 at 0.3 eV, the lowest energy that is looked at, so no onset is given. A clear window, in which it stays under 1 just above the plasmon, is looked for only where the plasmon lies under 5 eV.", "At 633 nm, depending on the polarisation, it reflects 63% along a, 66% along b and 64% along c, a contrast of 3 points.", "Between 0.5 and 5 eV, a small sphere of it in water absorbs with its most prominent peak at 2.89 eV, where its cross-section for each volume is 52 μm² per μm³ and ε is −3.0 + 4.2i for the polarisation that absorbs most. By 5 eV that cross-section has risen further, to 65. The sphere's plasmon needs ε₁ near −3.5 and a small ε₂.", "From 4.39 eV to 5.09 eV, ε₁ is negative for one polarisation and positive for another, and that is the widest of several such stretches. But to count as hyperbolic it has to be larger in size than ε₂ in both, and no such range is 0.05 eV wide. Within that stretch it comes nearest at 4.67 eV, where ε is −0.74 + 6.8i along a, 1.1 + 8.2i along b and −1.2 + 8.8i along c.", "The remaining notes are on the crystal's structure and ground state.", "The crystal lies 37 meV per atom above another structure of this formula, one built by analogy with a form of PrAu₂Zn, in space group Pnma."]}, "run_times": {"this_property": ["r²SCAN single point with independent-particle optics (8 atoms, 384 k-points, 192-point k-mesh for the optics, 139 bands, k·p interpolation between the k-points): 2.3 min on 4 vCPUs (Intel Xeon)."]}}